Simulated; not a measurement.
{"formula": "SrSiO3", "space_group": "P2_1/c", "property": "point defect", "of": {"defect": "Cl on O's site", "site": ["O", "4e", 0.3979, 0.629, 0.5471]}, "method": {"name": "HSE06 supercell at one k-point, with the atoms held where r²SCAN left them after a search in PBEsol, and corrected for its size", "program": "VASP 6.6.1, with our DFT code for the band gap and the permittivities, and pydefect 0.10.1 for the correction"}, "notes": ["The remaining notes are on the crystal's structure and ground state.", "The measured crystal that matches it was made under high pressure, and may be only metastable at normal pressure.", "A real form can lie above another if it is made at high pressure or temperature. DFT can also misrank two forms, as r²SCAN puts rutile above anatase, and hcp Co above bcc.", "The gap in r²SCAN is typically 20 to 30% too narrow, by our tests."], "caution": "Some of these results are doubtful; see the notes after them.", "values": {"host_band_gap_eV": 6.51, "stable_charges": null, "transition_levels": [{"charges": "+1/-1", "above_valence_band_eV": null, "below_conduction_band_eV": null}]}, "structure": {"cell": {"a": 7.476, "b": 6.079, "c": 13.487, "beta": 117}, "sites": [["Sr", "4e", 0.2151, 0.0994, 0.1256], ["Sr", "4e", 0.2565, 0.5907, 0.3404], ["Si", "4e", 0.1586, 0.0881, 0.4081], ["Si", "4e", 0.4505, 0.6498, 0.1183], ["O", "4e", 0.0122, 0.6163, 0.8529], ["O", "4e", 0.0564, 0.176, 0.8997], ["O", "4e", 0.3072, 0.0898, 0.3441], ["O", "4e", 0.318, 0.0596, 0.5422], ["O", "4e", 0.3979, 0.629, 0.5471], ["O", "4e", 0.4333, 0.6737, 0.2312]], "relaxed_in": "r²SCAN", "starting_structure": "a measured one from the Crystallography Open Database"}, "ground_state": {"method": "r²SCAN", "program": "our DFT code", "energy_above_hull_meV_per_atom": 26, "magnetic_order": "none"}, "notes_on_the_results": {"notes": ["Charges from +1 to −1 were calculated, in a supercell of 80 atoms whose images lie 9.6 Å apart. There, at one mean-value k-point, away from Γ, VASP relaxed 13 defect structures with PBEsol, and then, with r²SCAN, the best at each charge that the defect held. A relaxation stops, often at its first step in the second functional, once it is predicted to gain under 4 meV more in the first or 8 meV in the second, and that gain is counted. One that runs out of steps may have up to 50 meV left. The size correction (after Kumagai and Oba) uses a static permittivity of 7.5 to 10.2 by axis. Of three sites it is on the one that is lowest at a charge of +1, by 0.08 and 1.66 eV in PBEsol. Its other charges were started only there, and on another site its levels may differ. Of the six sites that O has, only three were calculated.", "VASP then ran HSE06 on three of the defect's structures and on the perfect cell, with the atoms held. Those are the states that were stable in r²SCAN or might become so, and the hybrid hasn't tested any other charge. The valence-band top is the perfect cell's highest level, moved by r²SCAN's step from its k-point to the true top, and the gap of 6.5 eV is HSE06's by our DFT code.", "As the Fermi level rises through the gap, the defect's charge seems to go from +1 to −1. (+1/−1) isn't settled: at a charge of 0, the study in r²SCAN, with self-interaction taken out, traps its electron, and the hybrid binds it less than that study does, and by under 0.6 eV if at all, on a structure from that study. Whatever that state's energy, the charges +1 and −1 cross 5.30 eV above the valence-band top and 1.21 eV below the conduction-band bottom, so the donor level is at least that deep. The charge of −1 may not be stable at all, since the state at a charge of 0 may lie lower.", "Counting from the valence-band top, the study from r²SCAN's energies, in the same gap, has (+1/0) at 5.09 eV; (0/−1) unsettled at 5.50 eV. That study's energy at a charge of 0 isn't plain r²SCAN's, whose self-interaction tends to spread a carrier. The trapped electron's energy is taken from its orbital, as calculated in the same structure without that carrier. Not all of that study's levels are settled.", "At a charge of +1, it has 1 Si at 2.08 Å and 3 Sr at 2.80 to 2.94 Å, where O had 1 Si at 1.59 Å and 3 Sr at 2.50 to 2.68 Å, and lies 0.3 Å off the site. At a charge of −1, it has 3 Si at 2.56 to 2.73 Å, 3 Sr at 2.66 to 3.47 Å and 6 O at 2.71 to 2.94 Å, where O had 1 Si at 1.59 Å, 1 Sr at 2.50 Å and 2 O at 2.67 Å, and lies 2.8 Å off the site, and 3 O atoms have moved 0.7 to 0.8 Å off their sites.", "With self-interaction taken out, the study in r²SCAN traps an electron 1.41 eV from the conduction-band bottom, at a charge of 0. Methods can differ by half an eV or more on such a carrier, even on one structure.", "These further numbers aren't settled. A state at a charge of 0 isn't counted, since a carrier is bound less than in r²SCAN with its self-interaction taken out. If it is counted, then by HSE06's own states, at +1, 0 and −1, the metastable (+1/0) lies 0.50 eV below the conduction-band bottom.", "At a charge of −1 it has moved so far that it is really an interstitial beside a vacancy. Only the nearest neighbours are listed, so longer bonds may be left out.", "HSE06 often makes so wide a gap too narrow, by a few tenths of an eV or, in the widest, by over 2 eV, so levels may lie further from one edge or both than is given, and one just inside the true gap may be missed.", "The remaining notes are on the crystal's structure and ground state.", "The crystal lies 26 meV per atom above another structure of this formula, a measured one (COD 2006166) in space group C2/c."], "on_the_method": {"known_error": "Twenty donors' levels were 0.13 eV from measured ones on average, but the eight deeper than 0.1 eV were 0.3 off and the worst 1.2."}}, "run_times": {"this_property": ["Our DFT code, r²SCAN single point (40 atoms, 18 k-points): 12 s on 4 vCPUs (AMD EPYC 9R45).", "Our DFT code, HSE06 single point with band energies (40 atoms, 12 k-points, bands at 1 k-point): 93 s on 16 vCPUs (Intel Xeon).", "Our DFT code, r²SCAN single point with band energies (40 atoms, 36 k-points, bands at 4 k-points): 27 s on 4 vCPUs (Intel Xeon 6975P-C).", "Our DFT code, r²SCAN DFPT Γ-point phonons, permittivity and Born charges with their ground state (40 atoms, 18 k-points, further k-points of its own for the field's response): 2.2 min on 16 vCPUs (AMD EPYC).", "pydefect, finite-size charge corrections, 19 runs: 2 to 4 s each on 4 vCPUs, summing to 50 s.", "Its runs, timed or not, include those on the perfect crystal, and the semilocal search for the defect's structures."]}}